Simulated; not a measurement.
{"property": "capture of carriers at a defect's level", "host": "monoclinic HfO₂", "formula": "HfO2", "space_group": "P2_1/c", "defect": "Ta on a site of Hf next to an interstitial H", "symbol": "Ta_Hf–H_i", "level": "(0/-1)", "series": ["Capture at the levels of Ta_Hf–H_i in monoclinic HfO₂", "Capture at the (0/-1) level of Ta_Hf in monoclinic HfO₂, alone and with a neighbouring defect", "Capture at the (0/-1) level of H_i in monoclinic HfO₂, alone and with a neighbouring defect"], "method": "Every value is calculated by DFT, and not measured, in our plane-wave PAW DFT code. Each is under its method's name: the screened hybrid HSE06; DD-r²SCAN, which is r²SCAN with a share of 1/ε∞ = 0.22 of unscreened exact exchange; the middle-range hybrid HISS; or plain r²SCAN, whose gap is too narrow. The cell has 144 sites, on r²SCAN's lattice, with one mean-value k-point and smooth cutoffs centred on 510 eV (HSE06 and HISS) and 540 eV (DD-r²SCAN and r²SCAN). Each charge's start came from a search of many sites, shapes and spins in r²SCAN and HSE06, on an earlier build. HSE06 relaxed those starts. To find two states that a downhill path joins, one charge's structure is then given the other charge and relaxed. Each method relaxed both states at those spins, and followed each along the line through the minima, with closed shells kept unpolarised. Lower electronic states were searched for at both minima's structures, and not at the other points. The points take a looser SCF tolerance than the default, which moved a test's energy by under 0.2 meV. Where the carrier leaves its orbital on the defect, the difference of the two curves is extended as a straight line. Levels have Kumagai and Oba's correction (Phys. Rev. B 89, 195205), and count from that method's own band edges. The ions beyond the cell are added, as a second vibration that a point charge displaces, to the relaxation energies, Huang–Rhys factors, light, barriers and cross-sections. Cross-sections follow Alkauskas, Yan and Van de Walle (Phys. Rev. B 90, 075202), on each method's anharmonic curves. All take HSE06's electron–phonon coupling with the bands within 26 meV of the edge, uncorrected for the cell's charge, and a point charge's Sommerfeld factor at HSE06's harmonic mean mass. That analysis is by our own code. There is no spin–orbit coupling, dispersion term, vibrational entropy or narrowing of the gap by vibrations.", "lab_check": {"result": "This kind missed most of the marks that were set before it was compared with measurements. Only its levels passed. The figures are HSE06's, mostly for Si, Ge and GaN, and no gate oxide or silicon nitride was checked.", "levels": "Passed in HSE06 and DD-r²SCAN, and missed in the other two. 55 of 57 were found, and missed by 0.13 eV on average (10% of the gap), and by up to 0.67. DD-r²SCAN's missed by 0.13, HISS's by 0.18 and r²SCAN's by 0.28. Differences within a host missed by 0.14 eV, which is 90% of their mean size, though those over 0.2 eV had the right sign in 93% of pairs. The only three in oxides (Ga₂O₃ and ZnO) were all about 0.4 eV too shallow (34 to 71% of their depth). HSE06's gaps of GaN and AlN are 8% too narrow, and the other hybrids' 5 to 16% too wide. Oxides' gaps may be further off.", "relaxation_energies": "Missed. 20 were too large by 0.17 eV on average (53% of the measured mean), as an offset and not a factor, and the other hybrids' were larger still. In GaN about 0.07 eV of that comes from how the measured ones are defined. Changes within a host were good to 28%, and those over 0.1 eV had the right sign in 96% of pairs. Ten phonon energies were 37% too low, largely as they leave out the ions beyond the cell.", "light": "Missed. All 16 energies were too low, by 0.45 eV on average (17%; DD-r²SCAN's missed by 12% and HISS's by 11%) and by up to 1.3 in ZnO, though changes over 0.2 eV within a host all had the right sign. Ten widths in GaN were within 11% on average, but their order was unreliable.", "cross_sections": "Missed badly. 30 of 44 got a value. The 16 that release under three times their relaxation energy were off by a median factor of 10, and by up to 10⁵. The other 14 were off by a median factor of about 6,000, and by up to 10¹⁰ or more, nearly all too low, as were all 7 at attractive centres.", "barriers": "Missed. The cross-sections' own had a value for only 11, which missed by 0.02 eV on average, or as much as their size. Of the 16 classical barriers on the curves, 8 were under 0.1 eV, and the rest were 0.12 to 2.3 eV. So a high barrier or a small cross-section here doesn't show that the real capture is slow."}, "known_error": "A random sample, of 69 levels of 25 defects, was repeated in HSE06 in a cell about twice as large, at one k-point. In gaps over 2 eV the levels moved by 0.3% of the gap on average, the relaxation energies by 1.5% of their mean and the barriers by 5% of theirs. In narrower gaps those were 1.3%, 7% and 27%, the last mostly in a few cases. Cross-sections typically moved under twofold, but at worst by over 10⁵ (in Ge). By the later, fuller set of those repeats, about one in nine distances between the minima, and one in seven Huang–Rhys factors, moved by 10% or more. Searching 26 crossings in all coordinates changed their barriers by about 20% of their mean, and lowered 5 by over 0.1 eV. In a small cell, VASP's HSE06 repeated 172 sums of the two relaxation energies to 0.3% of their mean in the wider gaps, and to 0.5% in the narrower. In one more it ended in another electronic state, and was 55% higher. A barrier that rests on an extended curve is rough. Searching 61 defects again, with three times the random moves, found a lower state at 7 of their 183 stable charges (4%).", "definitions": "Q is the mass-weighted distance along the straight line from the higher charge's minimum (x = 0) to the lower's (x = 1). A charge's relaxation energy is its energy at the other's structure above its own minimum. Its phonon energy is from the cell's curvature along Q about that minimum, and its Huang–Rhys factor counts the phonons in its relaxation. A barrier on the curves is the least classical energy at which the two states meet, with the carrier at its band's edge. Tunnelling or a crossing off the line can make a real activation energy far lower, and a repulsive centre's field adds to it. Marcus's is (released − λ)²/4λ, for the mean relaxation energy λ, where the two are within twofold. A capture is inverted if it releases more than the final charge's relaxation energy. Light's energies are vertical ones, between the level and that band's edge. They're given where they lie in the gap and both charges keep the carrier on the defect, and don't show that it glows. A width is at half height, for a Gaussian. It takes one vibration along the line for all those in the cell, and so is narrower than they would give wherever soft and stiff ones both take part. A cross-section is for direct capture by many phonons alone, into one final structure, and is the coefficient over √(3kT/m), with the density-of-states mass. It leaves out capture through excited or hydrogen-like states, other vibrations, Auger capture and light, so a real one can be far larger. The carrier is taken to be in its band, though many oxides trap holes by themselves. A host's atom between the sites, with an empty site beside it, has sometimes just swung aside by about 1 Å, with its bonds whole. A small v is a vacancy.", "notes_with_values_in_HSE06_unless_they_name_another_method": ["In this host HSE06 traps a hole with no defect, about 0.11 eV from its band's edge. So a defect binds one only by as much as its level is deeper than that."], "band_gap_eV": {"HSE06": 5.72, "DD-r²SCAN": 6.58, "HISS": 6.58, "r²SCAN": 4.59}, "level_above_valence_band_eV": {"HSE06": 5.0, "DD-r²SCAN": 5.4, "HISS": 5.56, "r²SCAN": 4.25}, "distance_between_the_minima_u½Å": {"HSE06": 1.79, "DD-r²SCAN": 1.81, "HISS": 1.87, "r²SCAN": 1.71}, "longest_move_of_an_atom_Å": {"HSE06": 0.16, "DD-r²SCAN": 0.17, "HISS": 0.19, "r²SCAN": 0.13}, "part_of_each_relaxation_energy_from_ions_beyond_the_cell_eV": 0.28, "states": [{"charge": 0, "net_spin_μB": 0, "structure_in_HSE06": "One Ta lies on a 7-fold site of Hf, with 1 H at 1.73 Å and 7 O at 1.96 to 2.28 Å. One H lies between the sites, with 1 Ta at 1.73 Å, 6 O at 2.12 to 2.43 Å and 1 Hf at 2.37 Å. Those two atoms are 1.73 Å apart.", "relaxation_energy_eV": {"HSE06": 0.9, "DD-r²SCAN": 0.95, "HISS": 0.99, "r²SCAN": 0.81}, "phonon_energy_meV": {"HSE06": 41, "DD-r²SCAN": 42, "HISS": 42, "r²SCAN": 39}, "Huang_Rhys_factor": {"HSE06": 19.0, "DD-r²SCAN": 19.0, "HISS": 20.0, "r²SCAN": 17.0}}, {"charge": -1, "net_spin_μB": 1, "structure_in_HSE06": "One Ta lies on a 7-fold site of Hf, with 1 H at 1.80 Å and 7 O at 2.07 to 2.30 Å. One H lies between the sites, with 1 Ta at 1.80 Å, 6 O at 2.15 to 2.53 Å and 1 Hf at 2.17 Å. Those two atoms are 1.80 Å apart.", "relaxation_is_a_rough_one_from_an_extended_curve_in": "r²SCAN", "relaxation_energy_eV": {"HSE06": 0.85, "DD-r²SCAN": 0.91, "HISS": 0.96, "r²SCAN": 0.68}, "phonon_energy_meV": {"HSE06": 40, "DD-r²SCAN": 41, "HISS": 41, "r²SCAN": 37}, "Huang_Rhys_factor": {"HSE06": 18.0, "DD-r²SCAN": 19.0, "HISS": 20.0, "r²SCAN": 14.0}}], "electron_capture": {"reaction": "Ta_Hf–H_i(0) + e⁻ → Ta_Hf–H_i(-1)", "centre": "neutral", "energy_released_eV": {"HSE06": 0.72, "DD-r²SCAN": 1.18, "HISS": 1.02, "r²SCAN": 0.33}, "barrier_rests_on_an_extended_curve_in": "DD-r²SCAN, HISS and r²SCAN", "barrier_on_the_curves_eV": {"HSE06": 0.01, "DD-r²SCAN": 0.02, "HISS": 0.0, "r²SCAN": 0.05}, "Marcus's_barrier_eV": {"HSE06": 0.01, "DD-r²SCAN": 0.02, "HISS": 0.0, "r²SCAN": 0.06}, "emitted_light_eV": {"DD-r²SCAN": 0.26, "HISS": 0.06}, "absorbed_light_that_frees_the_carrier_eV": {"HSE06": 1.62, "DD-r²SCAN": 2.12, "HISS": 2.01, "r²SCAN": 1.14}, "doubts_on_the_cross_section": "A value over 2.7e-14 cm² passes what s-wave scattering allows at 300 K, so it only shows that the capture is very fast.", "direct_multiphonon_cross_section_at_300_K_cm²": {"HSE06": 2.2e-14, "DD-r²SCAN": 1.8e-14, "HISS": 2.8e-14, "r²SCAN": 4.4e-15}, "its_range_among_the_hybrids_in_decades": 0.2, "in_HSE06": {"coupling_eV_per_u½Å": 0.054, "coupling_taken_at": "Ta_Hf–H_i(-1)", "Sommerfeld_factor_at_300_K": 1.0, "coefficient_at_300_K_cm³_per_s": 2.1e-07, "cross_section_cm²": {"150 K": 3.5e-14, "450 K": 1.6e-14}, "its_activation_energy_near_300_K_eV": -0.02}}, "hole_capture": {"reaction": "Ta_Hf–H_i(-1) + h⁺ → Ta_Hf–H_i(0)", "centre": "attractive", "energy_released_eV": {"HSE06": 5.0, "DD-r²SCAN": 5.4, "HISS": 5.56, "r²SCAN": 4.25}, "barrier_on_the_curves_eV": {"HSE06": "over 2.5", "DD-r²SCAN": "over 2.5", "HISS": "over 2.5", "r²SCAN": "over 2.5"}, "Marcus's_barrier_eV": {"HSE06": "over 2.5", "DD-r²SCAN": "over 2.5", "HISS": "over 2.5", "r²SCAN": "over 2.5"}, "emitted_light_eV": {"HSE06": 4.1, "DD-r²SCAN": 4.46, "HISS": 4.57, "r²SCAN": 3.44}, "its_width_at_0_K_eV": {"HSE06": 0.52, "DD-r²SCAN": 0.53, "HISS": 0.54, "r²SCAN": 0.5}, "absorbed_light_that_frees_the_carrier_eV": {"DD-r²SCAN": 6.32, "HISS": 6.52}, "doubts_on_the_cross_section": "In HSE06 the capture releases over three times its relaxation energy, where one vibration gives far too little, and other routes usually take over. An attractive centre often captures much faster through its hydrogen-like states.", "direct_multiphonon_cross_section_at_300_K_cm²": {"HSE06": "under 1e-24", "DD-r²SCAN": "under 1e-24", "HISS": "under 1e-24", "r²SCAN": "under 1e-24"}, "in_HSE06": {"coupling_eV_per_u½Å": 0.0098, "coupling_taken_at": "Ta_Hf–H_i(0)", "Sommerfeld_factor_at_300_K": 15.0}}, "agreement_between_methods": {"the_level_lies": {"in the gap's upper half": "HSE06, DD-r²SCAN, HISS and r²SCAN"}, "the_lower_barrier_on_the_curves_is": {"the electron's": "HSE06, DD-r²SCAN, HISS and r²SCAN"}, "the_electron's_capture_is": {"not inverted": "HSE06 and r²SCAN", "inverted": "DD-r²SCAN and HISS"}, "the_hole's_capture_is": {"inverted": "HSE06, DD-r²SCAN, HISS and r²SCAN"}, "range_of_λ_among_the_hybrids_as_percent_of_its_mean": 11}, "atoms_in_HSE06": {"orbital_that_takes_the_carrier": "By Löwdin's projections at x = 0.5 and one k-point, which can make like atoms differ, it has 71% on Ta1 (mostly d), and 2% on the half of the atoms that is furthest from the defect.", "bonds_and_near_distances_that_change_most_Å_from_0_to_-1": ["Hf1–H1 2.368 → 2.173", "O1–Ta1 1.962 → 2.070", "O2–Ta1 2.009 → 2.089", "O3–Hf2 2.285 → 2.205", "O2–Hf1 2.172 → 2.097", "Hf3–O1 2.094 → 2.023"], "columns": "atom | place at x = 0, in Å from the defect's middle | move to x = 1, in Å | moments at x = 0 and 1, in μB | Bader charges likewise", "nearest_atoms": ["H1 | 0.37 0.03 -0.78 | -0.09 -0.10 -0.09 | 0.00 0.00 | -0.39 -0.46", "Ta1 | -0.37 -0.03 0.78 | -0.06 -0.01 0.00 | 0.00 0.72 | 2.92 2.53", "O1 | 1.25 1.03 1.12 | 0.04 0.03 0.01 | 0.00 0.03 | -1.32 -1.34", "O2 | 0.62 -1.73 0.37 | 0.02 -0.05 -0.02 | 0.00 0.03 | -1.32 -1.33", "O3 | -1.16 1.47 -0.47 | 0.02 0.06 -0.06 | 0.00 0.02 | -1.37 -1.39", "O4 | 0.31 -0.65 2.71 | -0.03 0.01 0.01 | 0.00 0.01 | -1.34 -1.35", "O5 | 1.30 -0.81 -2.56 | 0.04 -0.03 -0.04 | 0.00 0.00 | -1.35 -1.35", "O6 | -1.96 -1.12 1.81 | -0.07 -0.04 0.07 | 0.00 0.02 | -1.39 -1.40", "O7 | -1.63 -1.08 -0.72 | -0.07 -0.03 0.00 | 0.00 0.01 | -1.39 -1.39", "O8 | -1.48 1.50 2.06 | -0.02 0.03 0.01 | 0.00 0.02 | -1.40 -1.40", "Hf1 | 0.02 -2.13 -1.68 | 0.02 0.05 0.04 | 0.00 0.01 | 2.77 2.74", "O9 | 1.74 1.92 -1.46 | 0.00 -0.01 -0.01 | 0.00 0.00 | -1.36 -1.36", "Hf2 | 0.00 2.99 -1.72 | 0.00 -0.01 0.00 | 0.00 0.01 | 2.77 2.77", "Hf3 | 2.48 2.58 0.42 | -0.01 -0.02 0.01 | 0.00 0.02 | 2.77 2.75"]}, "curves_in_HSE06": {"columns": "x | Q in u½Å | the cell's energy in eV above its own minimum, of Ta_Hf–H_i(0) | of Ta_Hf–H_i(-1). Brackets mark a point that the curve leaves out, as one charge's electrons are changing their state there or before it, and a dash one that wasn't obtained.", "points": ["-1.94 | -3.47 | 2.616 | –", "-1.45 | -2.59 | 1.412 | –", "-0.96 | -1.72 | 0.609 | –", "-0.47 | -0.85 | 0.144 | (0.977)", "0.00 | 0.00 | 0.000 | 0.565", "0.25 | 0.45 | 0.039 | 0.326", "0.50 | 0.89 | 0.155 | 0.147", "0.75 | 1.34 | 0.347 | 0.037", "1.00 | 1.79 | 0.614 | 0.000", "1.49 | 2.65 | 1.349 | 0.145", "1.99 | 3.55 | 2.404 | 0.607", "2.49 | 4.44 | 3.779 | 1.409", "3.00 | 5.36 | 5.542 | 2.611"]}, "host_crystal": {"primitive_cell_Å": ["5.1136 0.0000 -0.0068", "0.0000 5.1816 0.0000", "-0.8647 0.0000 5.2237"], "supercell_matrix": [[-1, 2, -1], [1, 2, 1], [2, -1, -1]], "nearest_image_Å": 12.4, "means_over_directions_in_r²SCAN": {"optical_permittivity": 4.55, "static_permittivity": 17.6, "mean_longitudinal_optical_phonon_meV": 83}, "masses_of_one_band_and_valley_in_HSE06": {"electron": {"density_of_states": 1.6, "harmonic_mean": 1.3}, "hole": {"density_of_states": 3.1, "harmonic_mean": 2.7}}}, "run_times": ["HSE06 relaxation and search for lower electronic states in our DFT code, 3 runs (145 atoms): 30 to 40 s each on one H100.", "HSE06 in our DFT code: both charges' relaxations, the points of both curves, and the searches for lower electronic states (145 atoms): 236 s on one H100.", "HSE06 relaxation of the perfect supercell, and band edges in the primitive cell, in our DFT code (144 atoms): 19 s on one H200.", "HSE06 electron–phonon couplings with the band edges in our DFT code (145 atoms): 170 s on one H100.", "DD-r²SCAN in our DFT code: both charges' relaxations, the points of both curves, and the searches for lower electronic states (145 atoms): 256 s on one H100.", "DD-r²SCAN relaxation of the perfect supercell, and band edges in the primitive cell, in our DFT code (144 atoms): 17 s on one H200.", "HISS in our DFT code: both charges' relaxations, the points of both curves, and the searches for lower electronic states (145 atoms): 278 s on one H100.", "HISS relaxation of the perfect supercell, and band edges in the primitive cell, in our DFT code (144 atoms): 49 s on one H200.", "r²SCAN in our DFT code: both charges' relaxations, the points of both curves, and the searches for lower electronic states (145 atoms): 1,075 s on 32 vCPUs (AMD EPYC 9755).", "r²SCAN relaxation of the perfect supercell, and band edges in the primitive cell, in our DFT code (144 atoms): 20 s on 32 vCPUs (AMD EPYC)."]}